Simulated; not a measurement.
{"material": "amorphous Ga₄₈In₂₈Sn₂₄ oxide", "nominal_atomic_percent": {"Ga": 18.32, "In": 10.69, "O": 61.83, "Sn": 9.16}, "how_its_cells_were_made": "The learned potential PET-MAD-S 1.6 cooled 6 melts of about 99 atoms (starting temperature 3400 to 3900 K) at 74 to 85 K/ps, with its pressure corrected to DFT's, to 45% of their starting temperature, and then to 300 K in a few ps. VASP, in r²SCAN+rVV10 without spin, then relaxed each glass's atoms and volume at 0 K. Springs kept the hot anions from pairing. So fast a quench leaves more disorder than a real glass has, and the composition may really crystallise or unmix.", "cell": "Number 5 of 6. One cell's values scatter about the glass's.", "atoms_in_the_cell": {"Ga": 19, "In": 11, "O": 63, "Sn": 9}, "structure": {"method": "A learned potential's quench, last relaxed in r²SCAN+rVV10 by our DFT code.", "cubic_cell_side_angstrom": 10.76, "positions_angstrom": {"Ga": [[3.37, 9.4, 5.65], [6.26, 2.0, 1.36], [9.49, 6.16, 10.61], [8.47, 0.26, 3.27], [5.87, 4.3, 3.36], [9.16, 3.22, 8.93], [3.21, 6.18, 4.05], [1.47, 7.42, 10.34], [0.88, 4.99, 2.0], [3.57, 5.09, 0.65], [4.65, 5.81, 8.63], [0.6, 1.27, 9.62], [6.48, 9.78, 0.33], [7.39, 5.41, 7.91], [1.88, 0.94, 4.35], [0.75, 3.31, 6.44], [10.09, 2.79, 4.14], [2.37, 10.26, 8.64], [3.22, 2.96, 2.87]], "In": [[5.96, 6.82, 5.38], [6.94, 2.58, 6.26], [2.23, 10.51, 1.09], [10.69, 10.54, 6.32], [4.7, 1.59, 9.27], [1.38, 4.4, 9.22], [4.81, 0.12, 3.09], [9.05, 5.32, 4.79], [9.64, 2.38, 1.17], [4.55, 7.76, 1.55], [9.46, 7.54, 7.48]], "O": [[8.28, 9.62, 10.47], [5.39, 0.35, 1.03], [9.32, 1.38, 9.14], [9.74, 9.54, 7.87], [4.02, 4.66, 3.31], [8.68, 4.01, 10.57], [5.15, 8.93, 6.14], [2.14, 9.15, 7.08], [2.02, 9.17, 10.1], [4.09, 10.6, 8.1], [3.9, 7.41, 8.09], [0.32, 2.92, 10.33], [6.3, 0.08, 9.37], [8.99, 10.35, 5.08], [6.42, 8.64, 1.9], [3.55, 9.44, 2.28], [0.48, 5.57, 0.25], [3.58, 0.23, 4.86], [7.21, 8.86, 7.66], [8.93, 6.13, 8.87], [5.62, 3.66, 5.1], [1.53, 6.26, 3.18], [7.7, 3.61, 7.89], [0.13, 4.31, 5.04], [5.0, 2.57, 7.41], [5.22, 5.66, 1.18], [2.37, 3.95, 1.46], [10.27, 3.9, 2.51], [8.11, 6.29, 6.4], [9.67, 6.95, 3.53], [0.42, 1.72, 5.48], [5.61, 5.55, 7.02], [2.53, 7.86, 4.92], [1.3, 6.5, 8.62], [10.37, 7.86, 10.43], [2.87, 6.81, 0.64], [0.21, 7.35, 6.0], [8.1, 6.36, 1.06], [7.01, 3.68, 2.05], [5.75, 2.95, 10.58], [1.0, 9.98, 4.61], [0.13, 0.37, 0.45], [9.99, 1.32, 3.05], [6.31, 5.72, 9.43], [2.24, 1.31, 2.58], [3.49, 4.71, 9.58], [5.34, 8.51, 10.26], [1.04, 0.63, 7.98], [6.68, 0.27, 4.06], [4.93, 2.25, 2.74], [7.35, 0.68, 6.94], [3.09, 5.56, 5.88], [2.29, 3.47, 7.42], [2.65, 1.01, 10.06], [7.11, 5.76, 3.78], [4.72, 7.17, 3.7], [7.32, 8.21, 4.65], [2.69, 2.77, 4.71], [0.8, 8.87, 2.0], [8.87, 9.34, 2.48], [8.43, 3.24, 4.88], [7.93, 1.16, 1.54], [10.52, 3.89, 7.9]], "Sn": [[8.16, 10.57, 8.66], [2.08, 7.11, 6.87], [7.83, 7.54, 2.79], [7.12, 9.87, 5.69], [0.65, 8.06, 3.87], [3.86, 3.61, 6.14], [9.96, 9.41, 0.83], [5.26, 9.01, 8.34], [6.83, 4.75, 0.36]]}}, "density": {"method": "The volume that VASP's r²SCAN+rVV10 gave after the learned potential's quench.", "known_error": "It was 4% from the measured density (root mean square) in 45 oxide glasses and dense films.", "g_per_cm3": 6.22}, "thermal_conductivity": {"method": "Calculated by the harmonic theory of Allen and Feldman, in r²SCAN+rVV10 without spin, by our plane-wave PAW DFT code. That relaxed the cell's atoms again at its volume, to 0.003 eV/Å, and found its force constants by perturbation theory, at 500 eV and Γ. They were interpolated to 4×4×4 wavevectors, with the long-ranged forces of the Born charges. A mode's diffusivity sums its couplings to the others by the heat flux, and we gave that sum's delta function a Gaussian's standard deviation of 1.1 meV, which is four spacings of the lower half of the modes. The modes have Bose–Einstein statistics, and the structure is frozen at every temperature. Anharmonicity, the long free paths of sound waves, any electrons' heat and a film's interfaces are left out.", "known_error": "It usually reads low, and it failed its check on films. For about 55 bulk oxide glasses at room temperature, it gave a median 0.8 of the measured value, and 0.65 to 1.1 for eight in ten. About a quarter of those were measured as diffusivities, which we multiplied by our own heat capacities. For 19 oxide and nitride films the median was 0.8 too, but that range was 0.5 to 1.6, and it predicted the changes between one laboratory's films no better than assuming none. In–Zn and In–Ga–Zn oxides read 0.45 to 0.75, and no oxide of Hf or Zr could be checked. Other temperatures are nearly unchecked, and the cold values can be much lower still, as Si₃N₄'s was at 100 K.", "at_300_k_w_per_m_k": 0.858, "along_x_y_and_z_at_300_k_w_per_m_k": [0.869, 0.832, 0.872], "by_temperature_w_per_m_k": {"100 K": 0.463, "150 K": 0.619, "200 K": 0.727, "250 K": 0.804, "300 K": 0.858, "400 K": 0.925, "500 K": 0.962, "600 K": 0.984}}, "dielectric_response": {"method": "Perturbation theory in r²SCAN+rVV10 by our DFT code, on a shifted 2×2×2 mesh, with the ions' part from the harmonic modes at Γ. One soft mode can dominate that part in a cell.", "known_error": "These weren't themselves checked against measurements. In 356 oxide cells both constants were a median 2% above those of a method in VASP, whose static constant erred by about 25% against measured oxides. That one was 1.6 to 1.8 times too high for five of nine films with much La or Zr, and only 0.4 to 0.6 of the four highest measured constants, those of Nb₂O₅, SrTa₂O₆, LaLuO₃ and a bismuth borate.", "electronic_dielectric_constant": 4.12, "static_dielectric_constant": 14.6, "mean_born_charges_e": {"Ga": 2.99, "In": 3.36, "O": -2.07, "Sn": 4.07}}, "run_times": ["r²SCAN+rVV10 relaxation, perturbation theory with a field and Allen–Feldman sums in our DFT code (102 atoms): 673 s on 16 vCPUs (AMD EPYC)."]}